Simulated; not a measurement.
{"material": "P6/mmm SrPd₅(10-10) on P4₂/mnm IrO₂(101)", "family": "joints between two conductors", "design": {"substrate": "IrO2", "film": "SrPd5", "fit": 1}, "method": "One abrupt interface between two stoichiometric slabs in vacuum, at 0 K, with the film strained to the substrate. Indices are on the axes of each space group's standard setting. Each crystal was relaxed beforehand in r²SCAN+rVV10 in VASP. The learned potential PET-MAD ranked its faces and endings, and with D3 chose the arrangement, and but for magnetic metals and some other magnets set the film's thinning and inner displacements and each slab's far face, which DFT holds as they are. r²SCAN+rVV10 in our DFT code (PAW, 480 eV, dipole correction) relaxed up to 6 Å on each side of the interface, and the same atoms of each slab alone, for up to three pairs of endings. The values are those of the pair with the highest work of separation less the cost of its two cuts, which is the potential's less what the bare slabs gain in DFT.", "check_against_measurements": {"summary": "The works were compared with published values for 30 pairs. The 6 pairs of solid elements, whose values rest on estimated surface energies, were 0.27 J/m² off (root mean square), but the 24 of a metal on a carbide, nitride or boride, mostly measured as liquid drops and then raised by 28% (the median by which the solid metals' calculated surface energies exceed their liquids' measured surface tensions), were 1.3 J/m² too high on average, and their differences hardly beat predicting none (1.15 against 1.26 J/m²). The work functions of 41 faces, nearly all of elements, were 0.31 eV off, and 0.11 eV too low on average. Works between other compounds, and the distance, are unchecked. About a fifth of the library was added after this comparison: most of its magnets, ordered alloys and semimetals, every crystal of over 24 atoms, and those with Pr, Nd or a noble gas.", "properties": {"work of separation": {"bar": "missed, with an error in a change of 1.18 J/m², against a bar of 0.45 and 1.44 for predicting no change", "least_change_taken_as_resolved": "1.45 J/m²"}, "contact potential": {"bar": "missed, with an error in a change of 0.41 eV, against a bar of 0.30 and 0.82 for predicting no change", "least_change_taken_as_resolved": "0.45 eV"}}}, "warnings": ["Nothing tests whether the two crystals would react, or whether this interface could be grown. Other faces, endings or oxygen contents can give very different values."], "substrate": {"formula": "IrO2", "space_group": "P4_2/mnm", "lattice_lengths_A": [4.47, 4.47, 3.159], "face": "(101)", "cells_in_the_ending": 1, "outer_planes_before_relaxing": "O₂, Ir₂ at 0.8 Å, O₂ at 1.6 Å, O₂ at 2.6 Å", "bare_work_function_eV": 5.38}, "film": {"formula": "SrPd5", "space_group": "P6/mmm", "lattice_lengths_A": [5.387, 5.387, 4.39], "face": "(10-10)", "cells_in_the_ending": 1, "outer_planes_before_relaxing": "SrPd, Pd at 1.6 Å, Pd₂ at 2.3 Å", "note": "The lattice lengths are the unstrained crystal's, and the bare levels the strained film's.", "bare_work_function_eV": 2.93}, "fit": "1 cell of SrPd₅(10-10) on 1 of IrO₂(101), with [0001] along [010], in 24.5 Å² and 48 atoms; the film is strained by +1.8% and +1.6% in the plane and −1.4% along its normal", "values": {"work_of_separation_J_per_m2": 2.48, "shortest_distance_across_A": 2.3, "contact_potential_eV": -2.46}, "standard_errors": {}, "definitions": {"work_of_separation_J_per_m2": "The energy to part the interface into two relaxed slabs, with the film still strained.", "shortest_distance_across_A": "The shortest distance between an atom of the substrate and one of the film.", "contact_potential_eV": "The film's work function less the substrate's, on the bare faces that join."}, "search": ["the learned potential PET-MAD, with D3's dispersion, relaxed 32 placings of 2 pairs of endings, and has a work of separation of 2.48 J/m² for this one", "IrO₂ ends, before relaxing and in one cell of its face, in O₂, Ir₂ at 0.8 Å, O₂ at 1.6 Å, O₂ at 2.6 Å", "SrPd₅ ends, before relaxing and in one cell of its face, in SrPd, Pd at 1.6 Å, Pd₂ at 2.3 Å"], "other_endings": ["in the same DFT with SrPd₅ ending in Pd, Pd₂ at 0.8 Å, Pd at 1.6 Å, which ranks 0.25 J/m² behind: contact potential −0.01 eV and work of separation 2.23 J/m² (its joined cell's furthest atom, of Pd, moved 0.87 Å)"], "bonding": "shortest distance across 2.30 Å (Pd–O, the film's atom first); contacts within 1.17 times their covalent radii and 0.7 Å of both atoms' shortest: Pd–O 4.1 per nm² at 2.30 Å, Sr–O 8.2 per nm² at 2.37–2.47 Å, Pd–Ir 8.2 per nm² at 2.80–2.91 Å", "structure": {"cell_A": [[4.47, 0.0, 0.0], [0.0, 5.474, 0.0], [0.0, 0.0, 38.4]], "symbols": "O O Ir Ir O O O O Ir Ir O O O O Ir Ir O O O O Ir Ir O O O O Ir Ir O O Pd Pd Pd Pd Sr Pd Pd Pd Pd Pd Sr Pd Pd Pd Pd Pd Sr Pd", "substrate_atoms": 30, "positions_from_the_learned_potential_A": [[1.37, 0.69, 6.54], [0.86, 3.43, 6.54], [0.11, 1.89, 7.34], [2.12, 4.62, 7.34], [3.1, 2.98, 8.11], [3.6, 0.24, 8.11], [1.41, 4.37, 9.15], [0.83, 1.63, 9.15], [4.45, 0.0, 9.9], [2.25, 2.74, 9.9], [3.08, 1.12, 10.71], [3.62, 3.85, 10.71], [1.38, 2.52, 11.7], [0.85, 5.26, 11.7], [0.0, 3.65, 12.5], [2.24, 0.91, 12.5], [3.09, 4.77, 13.3], [3.62, 2.03, 13.3], [1.38, 0.7, 14.29], [0.86, 3.43, 14.28], [0.0, 1.82, 15.1], [2.23, 4.57, 15.08], [3.06, 2.93, 15.82], [3.59, 0.24, 15.88], [1.34, 4.35, 16.86], [0.87, 1.61, 16.89], [4.47, 0.0, 17.7], [2.23, 2.8, 17.69], [3.04, 1.17, 18.48], [3.48, 4.01, 18.54], [4.22, 2.16, 31.86], [1.98, 0.82, 31.32], [1.98, 3.51, 31.32], [4.22, 4.9, 30.72], [4.21, 2.17, 29.0], [1.98, 4.9, 29.04], [4.22, 4.9, 27.52], [1.98, 3.53, 26.76], [1.98, 0.8, 26.75], [4.22, 2.16, 25.99], [4.26, 4.91, 24.49], [1.98, 2.16, 24.47], [4.21, 2.17, 22.98], [1.98, 0.81, 22.14], [1.98, 3.55, 22.18], [4.2, 4.95, 21.48], [4.47, 2.25, 20.01], [1.8, 4.8, 19.75]], "relaxed_positions_A": [[1.37, 0.69, 6.54], [0.86, 3.43, 6.54], [0.11, 1.89, 7.34], [2.12, 4.62, 7.34], [3.1, 2.98, 8.11], [3.6, 0.24, 8.11], [1.41, 4.37, 9.15], [0.83, 1.63, 9.15], [4.45, 0.0, 9.9], [2.25, 2.74, 9.9], [3.08, 1.12, 10.71], [3.62, 3.85, 10.71], [1.38, 2.52, 11.7], [0.85, 5.26, 11.7], [0.0, 3.65, 12.5], [2.24, 0.91, 12.5], [3.09, 4.77, 13.29], [3.63, 2.03, 13.29], [1.38, 0.71, 14.28], [0.85, 3.44, 14.28], [0.0, 1.83, 15.1], [2.23, 4.57, 15.07], [3.06, 2.93, 15.81], [3.59, 0.24, 15.88], [1.37, 4.35, 16.85], [0.84, 1.63, 16.9], [4.47, -0.01, 17.7], [2.25, 2.79, 17.67], [3.03, 1.15, 18.48], [3.54, 3.96, 18.5], [4.21, 2.15, 31.85], [1.98, 0.8, 31.31], [1.98, 3.5, 31.31], [4.22, 4.89, 30.71], [4.21, 2.16, 28.99], [1.98, 4.89, 29.03], [4.21, 4.89, 27.51], [1.98, 3.52, 26.75], [1.98, 0.79, 26.74], [4.21, 2.15, 25.98], [4.24, 4.89, 24.48], [1.97, 2.15, 24.47], [4.2, 2.15, 23.0], [1.98, 0.79, 22.14], [1.98, 3.54, 22.18], [4.2, 4.93, 21.48], [4.46, 2.23, 20.01], [1.8, 4.79, 19.74]], "largest_force_eV_per_A": 0.04}, "run_times": ["structure search with the learned potential PET-MAD and D3 (48 atoms): 113 s on 16 vCPUs (AMD EPYC).", "r²SCAN+rVV10 relaxation of a slab in our DFT code, 5 runs (18 to 48 atoms): 17 to 109 s each on 16 vCPUs (AMD EPYC, Intel Xeon).", "r²SCAN+rVV10 single point of a slab in our DFT code, 5 runs (18 to 48 atoms): 16 to 94 s each on 16 vCPUs (AMD EPYC, Intel Xeon)."]}